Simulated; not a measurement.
{"formula": "Gd2O3", "space_group": "Ia-3", "property": "the band gap in LAK, TASK, mTASK or HLE17, semilocal stand-ins for a hybrid", "method": {"name": "a meta-GGA made for gaps, starting from the crystal as relaxed in r²SCAN", "program": "VASP 6.6.1", "settings": {"functional": "TASK"}, "run_in": "TASK", "in_general": "Each meta-GGA is self-consistent on the ground state's structure and magnetic order, without spin–orbit coupling. Against measured gaps, our mean signed errors for s–p semiconductors and for insulators over 4.5 eV were: TASK +0.1 and −0.5 eV, mTASK +0.4 and +0.5, LAK −0.2 and −2.4, HLE17 −0.3 and −1.7, and r²SCAN −0.6 and −2.5. All were low for oxides with empty d shells, and TASK averaged −0.7 in oxides and fluorides. VASP gives the levels, and our own scripts find the band edges. Any check in GPAW calls Libxc through a wrapper of our own for LAK and HLE17, and makes some of its PAW files afresh.", "caveats": ["In an insulator, potentials of this kind put the f levels of Gd too near the Fermi level. So a real gap that involves them usually comes out too small, and is often missing where the shell holds electrons."]}, "notes": ["In an insulator, potentials of this kind put the f levels of Gd too near the Fermi level. So a real gap that involves them usually comes out too small, and is often missing where the shell holds electrons."], "values": {"band_gap_in_TASK_in_eV": 5.35, "excess_of_the_least_direct_gap_over_the_band_gap_in_TASK_in_eV": 0.03}, "structure": {"cell": {"a": 10.801}, "sites": [["Gd", "8a", 0, 0, 0], ["Gd", "24d", 0.2813, 0, 0.25], ["O", "48e", 0.0993, 0.1408, 0.6292]], "relaxed_in": "r²SCAN", "starting_structure": "a measured one from the Crystallography Open Database"}, "notes_on_the_results": {"notes": ["Band gap in TASK, by VASP, on the structure and in the magnetic order that r²SCAN gave: 5.35 eV, indirect, from H to Γ. Both edges belong to the spin of the positive moments. The least direct gap within one spin is 5.38 eV, at Γ.", "Band gap in r²SCAN itself, by our DFT code in the ground state: 3.91 eV, indirect, from H to Γ.", "Moments within atomic spheres in TASK: Gd 6.91 μB (r²SCAN has 6.85)."]}, "run_times": {"this_calculation": ["VASP, TASK ground state and band-edge search, including its r²SCAN start (40 atoms, 3×3×3 k-mesh, spin-polarised): 2.7 h on 16 vCPUs (AMD EPYC)."]}}